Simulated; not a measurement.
{"formula": "Ni5PdPt6", "space_group": "Cmmm", "property": "Bader charges", "method": {"name": "r²SCAN, with Bader's analysis of the density", "program": "our DFT code", "known_error": "In our tests on over 100 crystals, our DFT code's and VASP's mean charges of an element differed by 0.01 e in the median, and by about 0.3 e at most, in perchlorates, where our DFT code's match a calculation with all the electrons."}, "notes": ["A Bader charge is not an oxidation state: in a salt it's usually smaller, and in an alloy it also counts how the atoms share the space.", "Our own script averages the atoms' charges, and gives any maximum of the density on a bond between two like atoms of a non-metal or metalloid to those atoms.", "Electrons between the atoms, as in an electride, count as an atom's unless the density has a maximum there.", "The values leave out spin–orbit coupling.", "The remaining notes are on the crystal's structure and ground state.", "r²SCAN can give a metal moments that are too large, or that the real one lacks, and can choose the wrong order."], "structure": {"cell": {"a": 3.833, "b": 11.513, "c": 7.338}, "sites": [["Ni", "2a", 0, 0, 0], ["Ni", "4i", 0, 0.3327, 0], ["Ni", "4j", 0, 0.3303, 0.5], ["Pd", "2d", 0, 0, 0.5], ["Pt", "4l", 0, 0.5, 0.2371], ["Pt", "8n", 0, 0.1684, 0.2427]], "relaxed_in": "r²SCAN", "starting_structure": "a calculated one from the Alexandria database"}, "values": {"mean_charges_e": {"Ni": 0.45, "Pd": 0.03, "Pt": -0.38}, "mean_basin_volumes_Å3": {"Ni": 10.0, "Pd": 13.9, "Pt": 16.4}}, "ground_state": {"method": "r²SCAN", "program": "our DFT code", "energy_above_hull_meV_per_atom": 17, "magnetic_order": "ferromagnetic"}, "run_times": {"this_property": ["Our DFT code, r²SCAN single point with Bader charges (12 atoms, 540 k-points, spin-polarised): 57 s on 16 vCPUs (AMD EPYC)."]}}